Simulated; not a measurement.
{"formula": "Na2Mn(NH2)4", "space_group": "P2_1/c", "property": "band gap", "method": {"name": "HSE06, without phonons or spin–orbit coupling", "program": "dft", "known_error": "We have no test on such magnets, and in our tests on 44 magnetic insulators of 3d metals HSE06 missed the measured gap by 0.7 eV on average."}, "notes": ["Excitations within a partly filled d shell can absorb light far below this gap.", "The remaining notes are on the crystal's structure and ground state.", "r²SCAN can choose the wrong magnetic order, or give one to a crystal that really has none."], "structure": {"cell": {"a": 6.129, "b": 14.361, "c": 7.05, "beta": 115.91}, "sites": [["Na", "4e", 0.2183, 0.1488, 0.3626], ["Na", "4e", 0.2499, 0.5591, 0.0367], ["Mn", "4e", 0.261, 0.1165, 0.8386], ["N", "4e", 0.0065, 0.2126, 0.6437], ["N", "4e", 0.0695, 0.513, 0.2849], ["N", "4e", 0.4604, 0.16, 0.1532], ["N", "4e", 0.5048, 0.0861, 0.7021], ["H", "4e", -0.0025, 0.7483, 0.9827], ["H", "4e", 0.0525, 0.4967, 0.6544], ["H", "4e", 0.1654, 0.7191, 0.871], ["H", "4e", 0.1902, 0.5578, 0.3918], ["H", "4e", 0.3653, 0.6695, 0.3251], ["H", "4e", 0.3606, 0.6347, 0.7368], ["H", "4e", 0.417, 0.225, 0.1847], ["H", "4e", 0.4098, 0.5271, 0.7199]], "relaxed_in": "r²SCAN", "starting_structure": "a calculated one from the Materials Project"}, "values": {"band_gap_eV": 2.94, "gap_type": "direct", "valence_top_at": "Γ", "conduction_bottom_at": "Γ", "least_direct_gap_eV": 2.94}, "ground_state": {"method": "r²SCAN", "program": "dft", "energy_above_hull_meV_per_atom": 8, "band_gap_eV": 1.74, "magnetic_order": "antiferromagnetic"}, "run_times": {"this_property": ["HSE06 single point with band energies (60 atoms, 12 k-points, bands at 6 k-points, spin-polarised): 2.5 min on 16 vCPUs (AMD EPYC)."]}}